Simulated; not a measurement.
{"formula": "ScNiSi2", "space_group": "Cmcm", "property": "electric field gradients and quadrupole couplings", "method": {"name": "r²SCAN", "program": "our DFT code", "known_error": "In our tests on 74 crystals, 83 quadrupole couplings of various elements lay typically 10% from the measured ones, and within 25% four times in five, though small ones can be far off."}, "notes": ["The gradients are for atoms at rest. Vzz is the tensor's principal value of largest size. A coupling is the size of eQVzz/h, for the isotope's tabulated quadrupole moment Q (Stone, IAEA, INDC(NDS)-0833, 2021). A site's number counts its element's sites in the structure's order.", "The gradient at Ni is less sure than the known error says. In our repeats of gradients over 0.3 × 10²¹ V/m² that passed our other checks, our DFT code's and VASP's sizes differed by over a quarter at 17 of 48 sites of Ni and 12 of 44 of Ir, against 4% of all others."], "caution": "Some of these results are doubtful; see the notes after them.", "values": {"sites": {"Sc": {"Vzz_1e21_V_per_m2": 2.51, "asymmetry": 0.25, "Vzz_axis": "along b", "isotope": "45Sc", "quadrupole_coupling_size_MHz": 13.4, "highest_NQR_line_MHz": 2.85}, "Ni": {"Vzz_1e21_V_per_m2": -0.8, "asymmetry": 0.09, "isotope": "61Ni", "quadrupole_coupling_size_MHz": 3.15, "highest_NQR_line_MHz": 1.58}, "Si1": {"Vzz_1e21_V_per_m2": -2.21, "asymmetry": 0.29}, "Si2": {"Vzz_1e21_V_per_m2": -2.94, "asymmetry": 0.0}}}, "structure": {"cell": {"a": 3.738, "b": 16.669, "c": 3.779}, "sites": [["Sc", "4c", 0, 0.102, 0.25], ["Ni", "4c", 0, 0.3283, 0.25], ["Si", "4c", 0, 0.4598, 0.25], ["Si", "4c", 0, 0.7492, 0.25]], "relaxed_in": "r²SCAN", "starting_structure": "a calculated one from the Alexandria database"}, "ground_state": {"method": "r²SCAN", "program": "our DFT code", "energy_above_hull_meV_per_atom": 0, "magnetic_order": "none"}, "notes_on_the_results": {"notes": ["At Ni, Si1 and Si2, a coarser mesh of k-points may change the gradient by up to a quarter, or by 0.04 × 10²¹ V/m² where it is small."]}, "run_times": {"this_property": ["Our DFT code, r²SCAN single point with electric field gradients, 2 runs (8 atoms): 14 s (1,600 k-points) and 20 s (3,456 k-points) on 16 vCPUs (AMD EPYC)."]}}